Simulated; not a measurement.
{"formula": "La2Mn2Co15", "space_group": "R-3m", "property": "orbital make-up of the electronic states", "method": {"name": "r²SCAN, with Löwdin's projections of the states", "program": "our DFT code", "known_error": "In our tests on 61 crystals, our DFT code and VASP agreed within 0.05 eV on a centre and 1 point on a share nine times in ten, but another choice of orbitals often changes a share by 10 to 60% of itself, and typically moves a centre by 0.1 eV, or by 0.3 for an early metal's d and 0.7 for a metal's p."}, "notes": ["Our DFT code projects the states on free atoms' orbitals, made orthogonal by Löwdin's method, and our own script averages over energy, so counts and shares are approximate.", "A shell's centre is the mean energy of the middle 80% of its filled states, over all its element's atoms, and its marks are the means around their 10% and 90% points. Its count includes its share of the bonds, so a formally empty shell has one too.", "Energies are from the Fermi level, and states are counted down to −12 eV, or −17 for La 5d. A shell may have gaps between its marks, so its centre is a mean and needn't be a level. Weight in a distant band can pull a mark far out, and the centre too.", "Densities of states are of both spins, and are converged to about 5%, except beside narrow peaks and in dips. Those at the Fermi level are averaged over about 0.1 eV, so beside a steep edge they take in its tail.", "The rest of the states lies in shells that aren't named, such as most elements' outer s, or in no orbital, as between the atoms. Most metals' empty p shells aren't projected on, so their neighbours' counts and shares take in part of that weight.", "The d shell of La is wide enough to take in part of the neighbours' states, so its weight in the filled states and at the Fermi level can be too high.", "The f shell of La is empty in the free atom, so its count is mixed in from other states, and its weight in the filled states and at the Fermi level depends much on the projection.", "The remaining notes are on the crystal's structure and ground state.", "r²SCAN puts the magnetic metals Cr, Fe and Co too low in energy beside many of their compounds, so one that has been made can seem unstable, most of all where that element is among its competing phases.", "r²SCAN can give a metal moments that are too large, or that the real one lacks, and can choose the wrong order."], "structure": {"cell": {"a": 8.479, "c": 12.3}, "sites": [["La", "6c", 0, 0, 0.3506], ["Mn", "6c", 0, 0, 0.1041], ["Co", "9d", 0.5, 0, 0.5], ["Co", "18f", 0.2796, 0, 0], ["Co", "18h", 0.1656, 0.8344, 0.1806]], "relaxed_in": "r²SCAN", "starting_structure": "a calculated one from the Alexandria database"}, "values": {"filled_shells": {"La 5d": {"electrons_per_atom": 2.7, "centre_eV": -2.76, "lower_mark_eV": -5.3, "upper_mark_eV": -0.7}, "La 4f": {"electrons_per_atom": 0.2, "centre_eV": -1.91, "lower_mark_eV": -4.0, "upper_mark_eV": -0.3}, "Mn 3d": {"electrons_per_atom": 5.7, "centre_eV": -2.56, "lower_mark_eV": -4.7, "upper_mark_eV": -1.1}, "Co 3d": {"electrons_per_atom": 7.8, "centre_eV": -2.68, "lower_mark_eV": -4.5, "upper_mark_eV": -0.9}}, "states_at_the_fermi_level_per_eV_per_atom": 0.59, "mean_states_per_eV_per_atom_in_ranges_from_the_fermi_level": {"−1.5 to 0 eV": 0.98, "−0.3 to 0 eV": 0.69, "0 to 0.3 eV": 0.78, "0 to 1.5 eV": 1.05}, "shares_at_the_fermi_level_percent": {"Co 3d": 73, "La 5d": 7, "Mn 3d": 4, "La 4f": 1, "the rest": 15}, "states_at_the_fermi_level_per_eV_per_atom_of_its_element": {"La 5d": 0.38, "La 4f": 0.06, "Mn 3d": 0.25, "Co 3d": 0.54}}, "ground_state": {"method": "r²SCAN", "program": "our DFT code", "energy_above_hull_meV_per_atom": 40, "magnetic_order": "ferromagnetic"}, "notes_on_the_results": {"notes": ["Within 1.5 eV of the Fermi level the density of states, per eV and atom and averaged over about 0.1 eV, is highest (1.96) at the lower end of that range. Within 1.5 eV of the Fermi level it is lowest (0.59) at the Fermi level."]}, "run_times": {"this_property": ["Our DFT code, r²SCAN single point with density of states (19 atoms, 6×6×6 k-mesh, 11×11×11 k-mesh for the density of states, spin-polarised): 3.1 min on 16 vCPUs (Intel Xeon)."]}}